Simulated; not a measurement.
{"formula": "Pt2Ge", "space_group": "P-62m", "property": "relaxed structure and ground state", "method": {"name": "MS2", "program": "VASP 6.6.1", "in_general": "The crystal is relaxed with density functional theory in VASP, a plane-wave PAW code, using MS2, a meta-GGA functional, with spin. DFT starts from a learned potential's guess (PET-MAD or PET-OMat) where that lies near the starting structure, and from the starting structure too where the guess goes far. A few collinear magnetic orders are tried wherever a moment survives, and the relaxation keeps the starting symmetry unless such an order lowers it. All this is at 0 K, for perfectly ordered crystals, without zero-point energy, spin–orbit coupling, a Hubbard U or long-range dispersion forces. VASP gives the energies, forces and stresses, and our own optimiser moves the atoms and the cell, with the stress corrected for the finite cutoff. In our tests, runs on one structure settled in states up to 0.17 eV per atom apart, and volumes were up to 8% too small."}, "structure": {"cell": {"a": 6.724, "c": 3.462}, "sites": [["Pt", "3f", 0.3776, 0, 0], ["Pt", "3g", 0.7153, 0, 0.5], ["Ge", "1a", 0, 0, 0], ["Ge", "2d", "1/3", "2/3", 0.5]], "relaxed_in": "MS2", "starting_structure": "a calculated one from the Materials Project", "before_relaxation": {"space_group": "P-62m", "cell": {"a": 6.744, "c": 3.541}, "sites": [["Pt", "3f", 0.3782, 0, 0], ["Pt", "3g", 0.7169, 0, 0.5], ["Ge", "1a", 0, 0, 0], ["Ge", "2d", "1/3", "2/3", 0.5]]}}, "values": {"volume_Å3_per_atom": 15.06, "density_g_per_cm3": 17.01, "formation_energy_eV_per_atom": -0.39, "band_gap_eV": 0.0, "magnetic_order": "none"}, "notes_on_the_results": {"notes": ["Relaxed Pt₂Ge: space group P-62m, 9 atoms in the primitive cell, 15.06 Å³ per atom, 17.01 g/cm³", "Neighbours: Pt1 has 5 Ge (1 at 2.54 and 4 at 2.73 Å) and 6 Pt (2 at 2.86 and 4 at 2.87 Å). Pt2 has 4 Ge (2 at 2.42 and 2 at 2.58 Å) and 6 Pt (2 at 2.86 and 4 at 2.87 Å). Ge1 has 9 Pt (3 at 2.54 and 6 at 2.58 Å) [tricapped trigonal prism]. Ge2 has 9 Pt (3 at 2.42 and 6 at 2.73 Å). The shortest Ge–Ge distance is 3.46 Å.", "Formation energy: −0.390 eV per atom, from fcc Pt (space group Fm-3m) and Ge (space group Fd-3m).", "Magnetism: no moments. No lower state came from starting with parallel spins.", "Band gap (MS2): none, so it is a metal. Its electrons could fill whole bands, but these overlap the next by at least 1.27 eV. The density of states at the Fermi level, averaged over about 0.1 eV, is 0.18 per eV per atom."]}, "run_times": {"this_calculation": ["VASP, MS2 single point, 4 runs (9 atoms): from 3.7 min (225 k-points, light settings) to 10 min (225 k-points, spin-polarised, light settings) on 4 vCPUs, summing to 23 min.", "The learned potential PET-OMat, finite-difference Hessian to precondition DFT's relaxation, 2 runs (9 atoms): 8 to 10 s each on 4 vCPUs.", "VASP, MS2 relaxation, 2 runs (9 atoms): 10 min (225 k-points, 5 steps) and 12 min (432 k-points, 3 steps) on 16 vCPUs (AMD EPYC).", "VASP, MS2 single point with band energies (9 atoms, 396 k-points, bands at 98 k-points): 7.6 min on 16 vCPUs (AMD EPYC).", "Together these used 9.4 vCPU-hours."]}}